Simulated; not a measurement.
{"formula": "LaNiBN", "space_group": "P4/nmm", "property": "phonon spectrum", "method": {"name": "harmonic phonons by finite displacements in r²SCAN", "program": "The DFT code for the forces and phonopy 4.13 for the interpolation, with our own scripts for the force constants and sums", "known_error": "In our tests on crystals that r²SCAN makes metals without moments, the entropy at 298 K was typically 2% from the measured one and at worst 13% too low (13 crystals), the highest optical frequency at Γ, without any longitudinal shift, typically 4% and at worst 14% (14), and the zone's boundary wasn't tested."}, "notes": ["The force constants are from frozen waves at 7 distinct wavevectors, on a superlattice that is at least 10 Å across.", "The electrons are smeared by 0.15 eV, which weakens any anomaly that comes from the Fermi surface.", "The sums over the modes are given whether or not the crystal survives to each temperature, and leave out anharmonicity, thermal expansion and the electrons' part.", "The k-points can move a metal's low modes far: in our tests a denser mesh raised one by half in one metal, and made a large imaginary one real in another.", "An instability that the Fermi surface causes between the calculated wavevectors could be missed, as could a weak one to a uniform strain.", "The Debye temperature is that of a Debye spectrum with the same mean frequency, and can lie far from the usual one, which rests on the sound waves.", "The dispersion's lines are in the reciprocal axes of the conventional cell, and run from Γ up to the wave that doubles the primitive cell. A point with * is interpolated, which is least sure for the lowest branches, and can make a real mode imaginary."], "structure": {"origin_choice": 2, "cell": {"a": 3.736, "c": 7.437}, "sites": [["La", "2c", 0.25, 0.25, 0.3231], ["Ni", "2a", 0.75, 0.25, 0], ["B", "2c", 0.25, 0.25, 0.8589], ["N", "2c", 0.25, 0.25, 0.6645]], "relaxed_in": "r²SCAN", "starting_structure": "a calculated one from the Materials Project"}, "values": {"has_imaginary_modes": false, "highest_frequency_cm-1": 994, "optical_frequencies_at_gamma_cm-1": [117, 117, 140, 140, 149, 176, 181, 216, 216, 328, 328, 340, 340, 342, 386, 400, 400, 478, 478, 982, 985], "frequencies_at_zone_boundary_cm-1": {"Z": [66, 66, 76, 76, 83, 125, 150, 150, 192, 196, 216, 216, 283, 330, 330, 336, 336, 397, 397, 405, 480, 480, 964, 994], "R": [110, 110, 113, 113, 151, 151, 171, 171, 177, 177, 198, 198, 332, 332, 359, 359, 392, 392, 447, 447, 452, 452, 970, 970], "X": [111, 111, 115, 115, 152, 152, 172, 172, 174, 174, 199, 199, 320, 320, 362, 362, 398, 398, 438, 438, 451, 451, 977, 977], "A": [119, 119, 131, 131, 158, 158, 170, 170, 189, 189, 220, 220, 303, 303, 343, 343, 385, 385, 420, 420, 428, 428, 969, 969], "M": [125, 125, 132, 132, 161, 161, 162, 162, 167, 167, 218, 218, 329, 329, 333, 333, 369, 369, 420, 420, 446, 446, 974, 974]}, "dispersion_cm-1": {"(ζ, 0, 0)": {"ζ = 0": [0, 0, 0, 117, 117, 140, 140, 149, 176, 181, 216, 216, 328, 328, 340, 340, 342, 386, 400, 400, 478, 478, 982, 985], "ζ = 1/8*": [38, 38, 62, 119, 123, 134, 142, 155, 178, 181, 212, 215, 330, 333, 337, 342, 352, 383, 405, 405, 474, 477, 981, 985], "ζ = 1/4*": [71, 73, 114, 120, 125, 133, 147, 163, 181, 182, 202, 210, 316, 346, 348, 350, 368, 381, 418, 419, 461, 471, 978, 983], "ζ = 3/8*": [96, 101, 119, 120, 143, 148, 157, 166, 180, 188, 191, 205, 310, 339, 357, 358, 386, 395, 430, 436, 446, 463, 976, 980], "ζ = 1/2": [111, 111, 115, 115, 152, 152, 172, 172, 174, 174, 199, 199, 320, 320, 362, 362, 398, 398, 438, 438, 451, 451, 977, 977]}, "(ζ, ζ, 0)": {"ζ = 0": [0, 0, 0, 117, 117, 140, 140, 149, 176, 181, 216, 216, 328, 328, 340, 340, 342, 386, 400, 400, 478, 478, 982, 985], "ζ = 1/8*": [46, 53, 86, 122, 124, 130, 143, 159, 177, 181, 205, 218, 327, 328, 339, 351, 360, 381, 402, 417, 467, 477, 979, 984], "ζ = 1/4*": [88, 97, 122, 128, 137, 139, 152, 175, 176, 178, 181, 219, 326, 328, 335, 357, 376, 386, 408, 441, 444, 470, 974, 981], "ζ = 3/8*": [118, 120, 124, 135, 155, 156, 163, 166, 169, 172, 204, 217, 331, 331, 341, 349, 367, 369, 416, 425, 446, 454, 973, 976], "ζ = 1/2": [125, 125, 132, 132, 161, 161, 162, 162, 167, 167, 218, 218, 329, 329, 333, 333, 369, 369, 420, 420, 446, 446, 974, 974]}, "(0, 0, ζ)": {"ζ = 0": [0, 0, 0, 117, 117, 140, 140, 149, 176, 181, 216, 216, 328, 328, 340, 340, 342, 386, 400, 400, 478, 478, 982, 985], "ζ = 1/8*": [18, 18, 25, 113, 113, 142, 142, 147, 179, 183, 216, 216, 328, 328, 331, 340, 340, 391, 399, 399, 478, 478, 977, 989], "ζ = 1/4*": [36, 36, 50, 102, 102, 140, 146, 146, 186, 187, 216, 216, 310, 329, 329, 338, 338, 398, 398, 399, 479, 479, 971, 992], "ζ = 3/8*": [53, 53, 72, 88, 88, 131, 149, 149, 190, 193, 216, 216, 291, 330, 330, 337, 337, 397, 397, 404, 480, 480, 966, 994], "ζ = 1/2": [66, 66, 76, 76, 83, 125, 150, 150, 192, 196, 216, 216, 283, 330, 330, 336, 336, 397, 397, 405, 480, 480, 964, 994]}}, "density_of_states": {"bin_width_cm-1": 50, "percent_of_modes": [1, 4, 18, 21, 6, 1, 12, 12, 11, 6, 0, 0, 0, 0, 0, 0, 0, 0, 0, 8]}, "mean_frequency_cm-1": 317, "mean_frequency_by_element_cm-1": {"La": 131, "Ni": 189, "B": 511, "N": 439}, "debye_temperature_of_the_mean_frequency_K": 609, "widest_gap_cm-1": 484, "branch_groups": [{"branches": 12, "range_cm-1": [0, 223], "kinetic_energy_percent": {"La": 49, "Ni": 46}}, {"branches": 10, "range_cm-1": [275, 480], "kinetic_energy_percent": {"N": 48, "B": 46}}, {"branches": 2, "range_cm-1": [964, 994], "kinetic_energy_percent": {"B": 57, "N": 43}}], "zero_point_energy_meV_per_atom": 59.0, "vibrational_free_energy_meV_per_atom": {"50 K": 59, "100 K": 57, "200 K": 46, "298 K": 26, "600 K": -72, "1000 K": -258}, "vibrational_entropy_J_per_K_mol_atoms": {"50 K": 1.5, "100 K": 6.1, "200 K": 15.5, "298 K": 22.9, "600 K": 38.3, "1000 K": 50.5}, "isochoric_heat_capacity_J_per_K_mol_atoms": {"50 K": 3.7, "100 K": 9.9, "200 K": 17.0, "298 K": 20.2, "600 K": 23.3, "1000 K": 24.3}, "isochoric_specific_heat_at_298_K_J_per_g_K": 0.362, "mean_on_site_force_constant_N_per_m": {"La": 157, "Ni": 135, "B": 201, "N": 202}, "rms_displacement_along_one_axis_at_298_K_Å": {"La": 0.071, "Ni": 0.077, "B": 0.089, "N": 0.085}, "rms_displacement_along_one_axis_at_0_K_Å": {"La": 0.032, "Ni": 0.041, "B": 0.062, "N": 0.058}, "rms_displacement_by_axis_at_298_K_Å": {"La": {"c": 0.082, "perpendicular to c": 0.066}, "Ni": {"c": 0.072, "perpendicular to c": 0.079}, "B": {"c": 0.092, "perpendicular to c": 0.087}, "N": {"c": 0.09, "perpendicular to c": 0.082}}}, "measured": ["Measured: Debye temperature 412 K (polycrystal, calorimetric, heat capacity)."], "ground_state": {"method": "r²SCAN", "program": "dft", "energy_above_hull_meV_per_atom": 4, "magnetic_order": "none"}, "notes_on_the_results": {"notes": ["The zone's boundary is listed only where a wave doubles the cell. The softest mode there has 46% of its kinetic energy on Ni and 43% on La, and moves the atoms mostly perpendicular to c. Ni moves furthest."]}, "run_times": {"this_property": ["r²SCAN single point (8 atoms, 1,024 k-points): 17 s on 4 vCPUs (AMD EPYC).", "r²SCAN single point, 34 runs: from 21 s (8 atoms, 1,024 k-points) to 2.1 min (32 atoms, 256 k-points) on 16 vCPUs (AMD EPYC), summing to 33 min.", "phonopy, phonon spectrum and thermal properties from given force constants (8 atoms): 1 s on 4 vCPUs (AMD EPYC).", "phonopy, phonon density of states from given force constants (8 atoms): 2 s on 4 vCPUs (AMD EPYC).", "phonopy, phonon dispersion from given force constants (8 atoms): 2 s on 4 vCPUs (AMD EPYC).", "Together these used 8.7 vCPU-hours."]}}